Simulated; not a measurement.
{"formula": "FePd9Sb2", "space_group": "P4/mmm", "property": "plasma frequency and Fermi velocity", "method": {"name": "r²SCAN", "program": "The DFT code and BoltzTraP2 26.3.1", "known_error": "In our tests on 28 metals, its plasma frequencies missed the measured ones by 13% in the median and were mostly too high, most of all in the magnets Fe and FeSn, at 1.7 and 2.6 times the measured."}, "notes": ["BoltzTraP2 interpolated the bands from 702 irreducible k-points. The sums over the Fermi surface are at 300 K, without spin–orbit coupling. The plasma frequency is Drude's, unscreened. All electrons are taken to have one mean free path λ, which isn't calculated. Correlations that make electrons heavier are left out.", "These are the figures of the magnetic order that is given, and can change much with that order.", "The remaining notes are on the crystal's structure and ground state.", "r²SCAN puts the magnetic metals Cr, Fe and Co too low in energy beside many of their compounds, so one that has been made can seem unstable, most of all where that element is among its competing phases.", "r²SCAN can give a metal moments that are too large, or that the real one lacks, and can choose the wrong order."], "structure": {"cell": {"a": 3.977, "c": 11.852}, "sites": [["Fe", "1a", 0, 0, 0], ["Pd", "1c", 0.5, 0.5, 0], ["Pd", "2e", 0, 0.5, 0.5], ["Pd", "2h", 0.5, 0.5, 0.3319], ["Pd", "4i", 0, 0.5, 0.1576], ["Sb", "2g", 0, 0, 0.324]], "relaxed_in": "r²SCAN", "starting_structure": "a calculated one from the Alexandria database"}, "values": {"plasma_frequency_eV": 2.46, "rms_fermi_velocity_1e5_m_per_s": 2.87, "resistivity_times_mean_free_path_1e-16_ohm_m2": 26.6, "lowest_plasma_frequency_eV": 2.35, "highest_plasma_frequency_eV": 2.51, "resistivity_times_mean_free_path_along_best_axis_1e-16_ohm_m2": 26.0, "resistivity_times_mean_free_path_along_worst_axis_1e-16_ohm_m2": 27.8, "spin_polarisation_of_current_percent": -11}, "ground_state": {"method": "r²SCAN", "program": "dft", "energy_above_hull_meV_per_atom": 38, "magnetic_order": "ferromagnetic"}, "notes_on_the_results": {"notes": ["The plasma frequency is 2.51 eV in the ab plane and 2.35 along c, with a root mean square of 2.46.", "The resistivity times λ is 26.0 × 10⁻¹⁶ Ω m² in the ab plane and 27.8 along c, with a harmonic mean of 26.6.", "The mean plasma frequency is 1.64 eV for the majority spin and 1.83 eV for the minority spin, which add in squares. In these sums the two spins have 0.09 and 0.35 states per eV and atom, with root-mean-square velocities of 4.32 and 2.38 × 10⁵ m/s. With one relaxation time, the current's spin polarisation is 11%, in favour of the minority spin."]}, "run_times": {"this_property": ["r²SCAN single point with band energies, 8 runs (12 atoms, 1,024 k-points, spin-polarised): from 21 s (bands at 126 k-points) to 72 s (bands at 320 k-points) on 16 vCPUs, summing to 6.5 min.", "BoltzTraP2, band interpolation and Boltzmann transport, 4 runs (12 atoms): from 6 s (18 bands, 56 irreducible k-points) to 11 s (19 bands, 702 irreducible k-points) on 4 vCPUs (Intel Xeon), summing to 34 s.", "Together these used 1.8 vCPU-hours."]}}